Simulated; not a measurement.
{"formula": "Cs2PbHg2Te4", "space_group": "C2/m", "property": "refractive index and optical absorption", "method": {"name": "r²SCAN with spin–orbit coupling, by independent particles, with the shift that would give HSE06's gap without the coupling, and without excitons, local fields or phonons", "program": "dft", "known_error": "In our tests it missed 15 measured gaps of compounds of Tl, Pb or Bi by 0.4 eV on average, mostly too low, and eight refractive indices were 4% too high."}, "notes": ["Each transition is smeared by 0.1 eV, which limits how well an onset is placed.", "The onsets share the error of HSE06's gap. In our tests on 150 semiconductors to which it gave 1 to 4 eV, HSE06 missed the measured gap by 0.3 eV on average, and was up to about 1 eV too narrow in ionic ones.", "The remaining notes are on the crystal's structure and ground state.", "Without spin–orbit coupling, a narrow gap in r²SCAN+rVV10 of a compound of Sb, Te, Hg or Tl can be too wide as well as too narrow."], "caution": "Some of these results are doubtful; see the notes after them.", "structure": {"cell": {"a": 17.391, "b": 4.711, "c": 8.836, "beta": 108.78}, "sites": [["Cs", "4i", 0.1315, 0, 0.5665], ["Pb", "2a", 0, 0, 0], ["Hg", "4i", 0.3363, 0, 0.0245], ["Te", "4i", 0.2005, 0, 0.176], ["Te", "4i", 0.4896, 0, 0.2489]], "relaxed_in": "r²SCAN+rVV10", "starting_structure": "a calculated one from the Alexandria database"}, "values": {"refractive_index_at_long_wavelengths": 2.96, "electronic_permittivity": 8.78, "refractive_index_at_589_nm": 3.62, "refractive_index_at_589_nm_by_polarisation": {"at 5° from c": 3.26, "nearly perpendicular to the bc plane": 3.72, "along b": 3.87}, "birefringence_at_long_wavelengths": 0.295, "birefringence_at_589_nm": 0.609, "abbe_number": null, "onset_of_direct_absorption_at_1_per_μm_eV": 1.21, "onset_above_band_gap_eV": 0.21, "onset_of_direct_absorption_at_10_per_μm_eV": 2.14, "direct_absorption_at_589_nm_per_μm": 9.2, "efficiency_of_an_ideal_solar_cell_0.5_μm_thick_by_direct_absorption_percent": 25.6}, "ground_state": {"method": "r²SCAN+rVV10", "program": "dft", "energy_above_hull_meV_per_atom": 0, "magnetic_order": "none"}, "notes_on_the_results": {"notes": ["Every transition is moved up by 0.42 eV, which without the coupling would make the least direct gap 1.40 eV, as in HSE06. The coupling narrows r²SCAN's least direct gap by 0.33 eV, to 0.65 eV, which the shift makes 1.07 eV. It narrows r²SCAN's band gap by 0.10 eV, and the same change turns the 1.10 eV in HSE06 into 1.00 eV.", "Some polarisation reaches 1 per μm at 1.14 eV, and at 1.57 eV all of them do, a spread of 0.43 eV. The first polarisation lies at 5° from a and the last nearly perpendicular to the ab plane, 78° apart.", "Up to 8 eV, the mean ε₂, smoothed by 0.1 eV, has a peak of 12 at 2.9 eV.", "Light of 589 nm lies above the direct gap, so the index there is the real part of a complex one, which we haven't tested and which can change fast with the wavelength. The mean index rises by 0.3768 from 656 to 486 nm, for an Abbe number of 7.0, which doesn't count, since the crystal absorbs at or near those wavelengths.", "Sunlight (AM1.5G) offers 48.2 mA/cm² above the band gap of 1.00 eV, of which a film 500 nm thick on a mirror, with no reflection at its front, absorbs 39.5 by direct transitions. With only the radiative loss of a perfect absorber with that gap, a film's efficiency would be 25.6%.", "Without the coupling, by the same functional and shift, absorption would reach 1 per μm at 1.49 eV, which is 0.39 eV above its band gap of 1.10 eV; the spread between polarisations would be 0.43 eV; at 589 nm the absorption would be 5.8 per μm and the index 3.51; a film's efficiency would be 21.4%."]}, "run_times": {"this_property": ["r²SCAN single point, 2 runs (9 atoms): 10 s (36 k-points) and 29 s (135 k-points) on 4 vCPUs.", "r²SCAN single point with band energies (9 atoms, 80 k-points, bands at 113 k-points): 32 s on 16 vCPUs (Intel Xeon).", "r²SCAN single point with band energies (9 atoms, 80 k-points, bands at 34 k-points): 36 s on 4 vCPUs (Intel Xeon).", "HSE06 single point with band energies (9 atoms, 48 k-points, bands at 6 k-points): 44 s on 16 vCPUs (Intel Xeon).", "r²SCAN+SOC single point with band energies (9 atoms, 48 k-points, with a search for the band edges over many further k-points): 18 s on 16 vCPUs (Intel Xeon).", "r²SCAN+SOC ground state and band symmetries (9 atoms, 144 k-points): 1.9 min on 16 vCPUs (Intel Xeon).", "r²SCAN+SOC single point with independent-particle optics (9 atoms, 108 k-points, 864-point k-mesh for the optics, 252 bands): 7.3 min on 16 vCPUs (Intel Xeon).", "r²SCAN single point with independent-particle optics (9 atoms, 108 k-points, 864-point k-mesh for the optics, 126 bands): 51 s on 16 vCPUs (Intel Xeon).", "r²SCAN single point with independent-particle optics (9 atoms, 108 k-points, 126 bands, k·p interpolation between the k-points): 93 s on 4 vCPUs (Intel Xeon).", "Together these used 3.3 vCPU-hours."]}}